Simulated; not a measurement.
{"formula": "Rb2SeI2Cl4", "space_group": "I4/m", "property": "a calculation that gave no result", "of": {"calculation": "the study of a defect", "settings": {"put": "Ce", "on": "Rb", "light": true}}, "method": {"name": "the study of a defect, for the crystal as relaxed in r²SCAN+rVV10", "program": "VASP 6.6.1"}, "notes": ["The remaining notes are on the crystal's structure and ground state.", "The gap of a halide in r²SCAN+rVV10 is typically 25 to 35% too narrow, by our tests.", "With spin–orbit coupling a gap in r²SCAN+rVV10 is usually too narrow, so it needn't be nearer the real one than the gap without."], "structure": {"cell": {"a": 7.555, "c": 10.117}, "sites": [["Rb", "4d", 0, 0.5, 0.25], ["Se", "2a", 0, 0, 0], ["I", "4e", 0, 0, 0.2762], ["Cl", "8h", 0.2048, 0.2466, 0]], "relaxed_in": "r²SCAN+rVV10", "starting_structure": "a calculated one, made by putting other elements into a structure from the Materials Project or the Crystallography Open Database and relaxing it with the learned potential PET-OMat"}, "ground_state": {"method": "r²SCAN+rVV10", "program": "our DFT code", "energy_above_hull_meV_per_atom": 37, "magnetic_order": "none"}, "notes_on_the_results": {"notes": ["Its levels aren't settled, since at a charge of +3 and +1 a run didn't finish or didn't settle."]}, "run_times": {"this_calculation": ["Our DFT code, r²SCAN single point, 2 runs (9 atoms): 6 s (3×3×3 k-mesh) and 9 s (5×5×5 k-mesh) on 4 vCPUs (Intel Xeon).", "Our DFT code, r²SCAN single point with band energies, 3 runs (9 atoms): from 11 s (3×3×3 k-mesh, bands at 46 k-points) to 15 s (4×4×4 k-mesh, bands at 4 k-points) on 4 vCPUs (Intel Xeon), summing to 37 s.", "Our DFT code, HSE06 single point with band energies (9 atoms, 3×3×3 k-mesh, bands at 4 k-points): 43 s on 16 vCPUs (Intel Xeon).", "Our DFT code, r²SCAN DFPT Γ-point phonons, permittivity and Born charges with their ground state (9 atoms, 4×4×4 k-mesh, 6×6×6 k-mesh for the density and further k-points of its own for the field's response): 74 s on 16 vCPUs (Intel Xeon)."]}}